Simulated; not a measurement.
{"property": "hyperfine couplings of a paramagnetic defect, as ESR and ENDOR would see them", "host": "α-Al₂O₃", "formula": "Al2O3", "defect": "vanadium (V, which isn't a vacancy) on a site of Al", "symbol": "V_Al", "charge": 1, "spin_S": "1/2", "method": "Every coupling is calculated by DFT, and not measured, in the plane-wave PAW program VASP 6.6.1 (a patched build), with the tensors as in Szász, Hornos, Marsman and Gali (Phys. Rev. B 88, 075202). Each is under its method's name: the screened hybrid HSE06; DD-PBE0, an unscreened hybrid with a share of 1/ε∞ = 0.322 of exact exchange (with ε∞ from r²SCAN in our DFT code); the meta-GGA r²SCAN; or the GGA PBEsol. With less exact exchange a trapped carrier tends to spread further. The cell has 190 sites, on r²SCAN's lattice from our DFT code, with the Γ point alone, a cutoff of 400 eV and the PAW files Al_GW, O and V_pv. The starting structure and the spin came from an earlier search over sites, shapes and spins, in r²SCAN and HSE06 in our DFT code. HSE06 relaxed it at that spin, aiming at forces under 0.05 eV/Å. Each method was then made self-consistent at that one structure and spin, from HSE06's orbitals. The contact term includes VASP's perturbative term for the core's polarisation at O and V, which VASP finds with a GGA's potential in every method. It leaves out the frozen core's polarisation at Al. The calculation is scalar-relativistic, with no spin–orbit coupling, and so has no g shift and no orbital term. It has no vibrations either. Nuclear spins, moments and abundances are from EasySpin's table, after Stone (IAEA INDC(NDS)-0658 and 0650). For V the quadrupole moment is from Stone's later table (INDC(NDS)-0833).", "lab_check": "For transition-metal guests' own nuclei, the method missed its check against 28 measured couplings: HSE06's median error in a coupling's size was 39%, with 8 within 30%. DD-PBE0's was 39%, r²SCAN's 51% and PBEsol's 48%. Even the 16 d³ and d⁵ ions of V to Fe, which have little orbital moment, were all too small in size in HSE06, by 30 to 57%. The 5 d⁷ and d⁸ ions of Co, Ni and Cu, whose orbital term is left out, were all too large, by 15 to 216%. For nuclei other than transition-metal guests' own, the method passed its check against 73 measured couplings of 45 centres: HSE06's median error in a coupling's size was 7%, with 65 within 30%. DD-PBE0's was 7%, r²SCAN's 10% and PBEsol's 19%. HSE06's median error in 16 measured quadrupole couplings' sizes was 8%, and 58 of 71 centres had the point group of their source's model. Signs weren't checked, and many of the measured values were read from abstracts or from others' tables. Another 8 measured centres have no finished calculation.", "known_error": "In tests in HSE06 on a few centres, the largest coupling of the atom with the most spin changed by up to 7% in a cell twice as large (5 centres, in SiC, AlN, Si₃N₄ and HfO₂), by up to 3% with a higher cutoff and finer grids (9 centres), and by under 1% when relaxed further (10). In the first two of those tests, weaker couplings changed by up to 11% and 6%. All of those were at the Γ point. For five more centres in smaller cells of InGaZnO₄, In₂O₃ and ZnO, three of them at a mean-value point, the higher cutoff and finer grids changed none by over 4%. In narrower gaps the spin reaches further, and the errors are larger: for Se⁺ in Si, in PBEsol, 512 sites on a mesh changed the nearest Si's coupling by about 20%, and a weaker one by over a factor of two. Each PAW file was tested on a few small radicals or free ions, against all-electron X2C in PySCF in the same functional, with the coupling's operator by our own code. Each isotope below has VASP's error in a for the worst test with s-like spin, and for the worst with pure p or d spin, whose a comes from polarisation alone, where there was such a test. Those errors are percentages of the all-electron HSE06 value, and a positive one lies on the side away from zero. With p or d spin, much of r²SCAN's and PBEsol's difference from HSE06 in a is this error in the core's treatment, so b and the atoms' spins compare the functionals more fairly. The field gradients weren't tested in that way. Quadrupole couplings of B, Zn, Ga, Ge and In may be somewhat off. Searching 47 defects again, with three times the random moves, found a state that was over 0.1 eV lower at 5 of their 154 stable charges (3%), all in oxides.", "definitions": "Couplings are for H = S·A·I, with the state's whole spin S, and include the sign of the isotope's magnetic moment. The isotropic part a is the contact term. The axial part b is half of the dipolar principal value of largest size, so an axial tensor has a + 2b along its axis and a − b across it. At g = 2, 28.0 MHz splits a line by 1 mT. Vzz is the electric field gradient's principal value of largest size, and η is |Vxx − Vyy|/|Vzz|. In the methods other than HSE06, b and Vzz are from the principal values whose axes lie nearest to HSE06's. An atom's spin is the net spin, in electrons, of all the space that is nearer to it than to any other atom, so a vacancy's is shared among its neighbours. The parts by angular momentum are those within its PAW sphere, which misses much of a diffuse orbital and can take in some of a neighbour's. Places are in Å from the defect's middle. They and the axes are in the Cartesian frame of the primitive cell below. A small v is a vacancy.", "notes": ["Spin lies in the d shell of V. Except in high-spin d⁵ and octahedral d³, the missing orbital term can change its couplings by up to a factor of three, or even their sign.", "The quadrupole coupling of Al may be somewhat too small, through its PAW file."], "structure_in_HSE06": {"in_words": "One V lies on a 6-fold site of Al, with 6 O at 1.80 to 2.00 Å.", "atoms_as_element_x_y_z_spin": ["V 0.00 0.00 0.00 0.96", "O -0.87 1.32 -0.84 -0.03", "O 1.68 0.05 -0.84 0.02", "O -0.74 -1.54 -0.86 0.03", "O 0.77 1.23 1.34 0.01", "O 0.72 -1.30 1.33 -0.01", "O -1.48 -0.02 1.35 0.01"]}, "spin_on_all_atoms_by_element": {"HSE06": {"Al": 0.01, "O": 0.03, "V": 0.96}, "DD-PBE0": {"Al": 0.01, "O": 0.03, "V": 0.96}, "r²SCAN": {"Al": 0.01, "O": 0.03, "V": 0.96}, "PBEsol": {"Al": 0.02, "O": 0.06, "V": 0.93}}, "isotopes": {"⁵¹V": {"I": "7/2", "γ/2π_MHz/T": 11.213, "Q_barn": -0.052, "natural_abundance_percent": 99.75, "tests_on_radicals": {"with pure d spin": {"all_electron_a_in_HSE06_MHz": -278, "VASP's_error_percent": {"HSE06": 1, "PBEsol": 5}}}}, "²⁷Al": {"I": "5/2", "γ/2π_MHz/T": 11.103, "Q_barn": 0.1466, "natural_abundance_percent": 100.0, "tests_on_radicals": {"with s-like spin": {"all_electron_a_in_HSE06_MHz": 640, "VASP's_error_percent": {"HSE06": -1, "r²SCAN": -5, "PBEsol": 0}}, "with pure p spin": {"all_electron_a_in_HSE06_MHz": -118, "VASP's_error_percent": {"HSE06": 4, "r²SCAN": 11, "PBEsol": -4}}, "VASP's_error_in_b_in_HSE06_percent": 0}}, "¹⁷O": {"I": "5/2", "γ/2π_MHz/T": -5.774, "Q_barn": -0.0256, "natural_abundance_percent": 0.038, "tests_on_radicals": {"with s-like spin": {"all_electron_a_in_HSE06_MHz": -275, "VASP's_error_percent": {"HSE06": 3, "r²SCAN": 15, "PBEsol": 6}}, "with pure p spin": {"all_electron_a_in_HSE06_MHz": -58.8, "VASP's_error_percent": {"HSE06": 5, "r²SCAN": 69, "PBEsol": 19}}, "VASP's_error_in_b_in_HSE06_percent": 2}}}, "about_the_shells": "No symmetry was imposed on the runs. The approximate point group has those of the crystal's operations that keep the nearby atoms within 0.07 Å (0.2 Å in a flexible network, if its bonds match), and the main spins and their couplings within 15%, in HSE06 or on a mesh if one was run. Spins and tensors are averaged over it, since the supercell and its k-point often have less symmetry than the defect. Where they split like nuclei by more than that, the group found is too low. A shell is the nuclei of one element that lie about as far from the defect's middle and whose principal values match within about 5% of the largest, by symmetry or by chance. Its values are their mean, and its place, neighbours and axis are those of one of them. Only the defect's own atoms, those with the most spin and the most strongly coupled are given, and none that lies nearly as close to the defect's image in the next cell. The values are for one frozen structure, whose spin can be gathered on fewer atoms than ESR finds. A real centre that hops or tunnels between like distortions shows their average, and one on another of the host's sites may differ.", "approximate_point_group": "C1", "shells": [{"nucleus": "⁵¹V", "count": 1, "role": "the defect's own and the one with the most spin in HSE06", "place_Å": "0.00 0.00 0.00", "neighbours": "6 O at 1.80 to 2.00 Å", "spin_on_each_atom": {"HSE06": 0.958, "DD-PBE0": 0.962, "r²SCAN": 0.958, "PBEsol": 0.926}, "spin_in_its_sphere_in_HSE06": {"s": 0.006, "p": 0.009, "d": 0.949}, "isotropic_a_MHz": {"HSE06": -121, "DD-PBE0": -125, "PBEsol": -113}, "core's_part_of_a_in_HSE06_MHz": -244, "axial_b_MHz": {"HSE06": -112, "DD-PBE0": -114, "r²SCAN": -103, "PBEsol": -103}, "principal_values_in_HSE06_MHz": [-344, -23.7, 6.14], "axis_of_b_in_HSE06": "0.42 -0.59 0.69", "quadrupole_coupling_eQVzz/h_MHz": {"HSE06": -10.9, "DD-PBE0": -11.3, "r²SCAN": -10.0, "PBEsol": -9.62}, "η_in_HSE06": 0.17}, {"nucleus": "²⁷Al", "count": 1, "place_Å": "2.43 1.36 0.49", "from_the_nearest_atom_with_the_most_spin_Å": 2.83, "neighbours": "6 O at 1.83 to 2.00 Å", "spin_on_each_atom": {"HSE06": 0.003, "DD-PBE0": 0.002, "r²SCAN": 0.003, "PBEsol": 0.004}, "spin_in_its_sphere_in_HSE06": {"s": 0.001}, "isotropic_a_MHz": {"HSE06": 13.3, "DD-PBE0": 12.4, "r²SCAN": 14.5, "PBEsol": 18.4}, "axial_b_MHz": {"HSE06": 1.16, "DD-PBE0": 1.15, "r²SCAN": 1.13, "PBEsol": 1.21}, "principal_values_in_HSE06_MHz": [15.6, 12.2, 12.0], "axis_of_b_in_HSE06": "0.86 0.48 0.17", "quadrupole_coupling_eQVzz/h_MHz": {"HSE06": -2.06, "DD-PBE0": -2.09, "r²SCAN": -1.95, "PBEsol": -1.94}, "η_in_HSE06": 0.98}, {"nucleus": "²⁷Al", "count": 1, "place_Å": "2.40 -1.44 -1.71", "from_the_nearest_atom_with_the_most_spin_Å": 3.28, "neighbours": "6 O at 1.85 to 1.96 Å", "spin_on_each_atom": {"HSE06": 0.003, "DD-PBE0": 0.003, "r²SCAN": 0.003, "PBEsol": 0.004}, "spin_in_its_sphere_in_HSE06": {"s": 0.001, "p": 0.002, "d": 0.001}, "isotropic_a_MHz": {"HSE06": 9.89, "DD-PBE0": 9.14, "r²SCAN": 12.0, "PBEsol": 14.5}, "axial_b_MHz": {"HSE06": 1.15, "DD-PBE0": 1.12, "r²SCAN": 1.2, "PBEsol": 1.28}, "principal_values_in_HSE06_MHz": [12.2, 8.87, 8.62], "axis_of_b_in_HSE06": "-0.58 0.66 0.48", "quadrupole_coupling_eQVzz/h_MHz": {"HSE06": -1.44, "DD-PBE0": -1.47, "r²SCAN": -1.35, "PBEsol": -1.34}, "η_in_HSE06": 0.96}, {"nucleus": "¹⁷O", "count": 1, "place_Å": "-0.74 -1.54 -0.86", "from_the_nearest_atom_with_the_most_spin_Å": 1.91, "neighbours": "3 Al at 1.87 to 2.00 Å and 1 V at 1.91 Å", "spin_on_each_atom": {"HSE06": 0.027, "DD-PBE0": 0.026, "r²SCAN": 0.031, "PBEsol": 0.035}, "spin_in_its_sphere_in_HSE06": {"p": 0.012}, "isotropic_a_MHz": {"HSE06": 1.47, "DD-PBE0": 1.24, "r²SCAN": -1.95, "PBEsol": 2.89}, "core's_part_of_a_in_HSE06_MHz": 2.41, "axial_b_MHz": {"HSE06": -6.09, "DD-PBE0": -5.95, "r²SCAN": -6.14, "PBEsol": -6.64}, "principal_values_in_HSE06_MHz": [-10.7, 8.29, 6.82], "axis_of_b_in_HSE06": "0.74 -0.16 -0.65", "quadrupole_coupling_eQVzz/h_MHz": {"HSE06": 2.96, "DD-PBE0": 2.98, "r²SCAN": 2.83, "PBEsol": 2.71}, "η_in_HSE06": 0.65}, {"nucleus": "¹⁷O", "count": 1, "place_Å": "1.68 0.05 -0.84", "from_the_nearest_atom_with_the_most_spin_Å": 1.88, "neighbours": "3 Al at 1.87 to 2.01 Å and 1 V at 1.88 Å", "spin_on_each_atom": {"HSE06": 0.02, "DD-PBE0": 0.02, "r²SCAN": 0.022, "PBEsol": 0.026}, "spin_in_its_sphere_in_HSE06": {"p": 0.005}, "isotropic_a_MHz": {"HSE06": 2.31, "DD-PBE0": 2.17, "r²SCAN": -0.74, "PBEsol": 3.27}, "core's_part_of_a_in_HSE06_MHz": 1.26, "axial_b_MHz": {"HSE06": -6.03, "DD-PBE0": -5.91, "r²SCAN": -6.16, "PBEsol": -6.45}, "principal_values_in_HSE06_MHz": [10.3, -9.75, 6.39], "axis_of_b_in_HSE06": "0.07 0.77 0.63", "quadrupole_coupling_eQVzz/h_MHz": {"HSE06": -1.93, "DD-PBE0": -1.96, "r²SCAN": -1.79, "PBEsol": -1.7}, "η_in_HSE06": 0.79}, {"nucleus": "²⁷Al", "count": 1, "place_Å": "0.01 -2.80 -2.18", "from_the_nearest_atom_with_the_most_spin_Å": 3.55, "neighbours": "6 O at 1.84 to 1.98 Å", "spin_on_each_atom": {"HSE06": 0.003, "DD-PBE0": 0.003, "r²SCAN": 0.004, "PBEsol": 0.004}, "spin_in_its_sphere_in_HSE06": {"s": 0.001, "p": 0.001, "d": 0.001}, "isotropic_a_MHz": {"HSE06": 7.53, "DD-PBE0": 6.78, "r²SCAN": 9.4, "PBEsol": 12.2}, "axial_b_MHz": {"HSE06": 1.04, "DD-PBE0": 1.0, "r²SCAN": 1.11, "PBEsol": 1.22}, "principal_values_in_HSE06_MHz": [9.61, 6.55, 6.44], "axis_of_b_in_HSE06": "-0.19 0.75 0.63", "quadrupole_coupling_eQVzz/h_MHz": {"HSE06": 2.5, "DD-PBE0": 2.54, "r²SCAN": 2.36, "PBEsol": 2.35}, "η_in_HSE06": 0.17}, {"nucleus": "¹⁷O", "count": 1, "place_Å": "-0.87 1.32 -0.84", "from_the_nearest_atom_with_the_most_spin_Å": 1.8, "neighbours": "1 V at 1.80 Å and 3 Al at 1.91 to 2.07 Å", "spin_on_each_atom": {"HSE06": -0.025, "DD-PBE0": -0.025, "r²SCAN": -0.03, "PBEsol": -0.021}, "spin_in_its_sphere_in_HSE06": {"s": -0.001, "p": -0.028}, "isotropic_a_MHz": {"HSE06": 5.39, "DD-PBE0": 5.95, "r²SCAN": 6.58, "PBEsol": 3.75}, "core's_part_of_a_in_HSE06_MHz": -4.64, "axial_b_MHz": {"HSE06": 1.03, "DD-PBE0": 0.91, "r²SCAN": 1.22, "PBEsol": 1.27}, "principal_values_in_HSE06_MHz": [7.44, 4.7, 4.02], "axis_of_b_in_HSE06": "0.44 0.66 0.61", "quadrupole_coupling_eQVzz/h_MHz": {"HSE06": 1.8, "DD-PBE0": 1.82, "r²SCAN": 1.66, "PBEsol": 1.65}, "η_in_HSE06": 0.75}, {"nucleus": "¹⁷O", "count": 1, "place_Å": "-1.48 -0.02 1.35", "from_the_nearest_atom_with_the_most_spin_Å": 2.0, "neighbours": "3 Al at 1.87 to 2.00 Å and 1 V at 2.00 Å", "spin_on_each_atom": {"HSE06": 0.013, "DD-PBE0": 0.012, "r²SCAN": 0.016, "PBEsol": 0.018}, "spin_in_its_sphere_in_HSE06": {"p": 0.004}, "isotropic_a_MHz": {"HSE06": -0.28, "DD-PBE0": -0.21, "r²SCAN": -2.75, "PBEsol": -0.07}, "core's_part_of_a_in_HSE06_MHz": 0.77, "axial_b_MHz": {"HSE06": -3.21, "DD-PBE0": -3.14, "r²SCAN": -3.14, "PBEsol": -3.47}, "principal_values_in_HSE06_MHz": [-6.7, 3.68, 2.19], "axis_of_b_in_HSE06": "0.61 0.76 0.24", "quadrupole_coupling_eQVzz/h_MHz": {"HSE06": 2.84, "DD-PBE0": 2.85, "r²SCAN": 2.71, "PBEsol": 2.67}, "η_in_HSE06": 0.26}], "agreement_between_methods": {"about": "Each is against HSE06. The overlap is 1 − Σ|s − s′|/Σ(|s| + |s′|) over all atoms, and is 1 where their spins are the same. The counts and the mean are over the shells above that have a principal value of 5 MHz or more in HSE06, and the mean is of the changes' sizes, in the principal value whose axis lies nearest to that of HSE06's largest.", "DD-PBE0": {"overlap_of_the_atoms'_spins": 1.0, "shells_with_the_same_sign_of_a": "8 of 8", "same_strongest_shell": true, "mean_change_in_the_largest_principal_value_percent": 5}, "r²SCAN": {"overlap_of_the_atoms'_spins": 0.99, "shells_with_the_same_sign_of_a": "6 of 8", "same_strongest_shell": true, "mean_change_in_the_largest_principal_value_percent": 20}, "PBEsol": {"overlap_of_the_atoms'_spins": 0.97, "shells_with_the_same_sign_of_a": "8 of 8", "same_strongest_shell": true, "mean_change_in_the_largest_principal_value_percent": 22}}, "host_crystal": {"space_group": "R-3c", "primitive_cell_Å": ["-4.7596 0.0000 0.0000", "2.3798 -4.1219 0.0000", "-2.3798 1.3740 4.3321"], "supercell_matrix": [[-2, -3, -1], [0, 2, -1], [3, 0, -1]], "nearest_image_Å": 12.7}, "run_times": ["a rough start in PBEsol or PBEsol+U, an HSE06 relaxation, and the couplings in HSE06 and then in the three other methods, in VASP (190 atoms): 7,672 s on 16 vCPUs (Intel Xeon)."]}